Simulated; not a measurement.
{"formula": "NbFeIrGa", "space_group": "F-43m", "property": "optical response and colour of a metal", "method": {"name": "r²SCAN", "program": "dft", "known_error": "In our tests on 21 metals, its reflectance near 633 nm missed the measured one by 4 percentage points in the median, but by 19 to 28 in copper, TiN and AuAl₂, and in an earlier test by 38 in VN."}, "notes": ["The spectrum is that of independent particles, without local fields or spin–orbit coupling. The free electrons' damping isn't calculated, but taken as 0.1 eV. The transitions between bands are smeared by 0.1 eV, and their lifetimes, which would smooth peaks and dips, are left out.", "A reflectance is a flat surface's at normal incidence, and the colour is that of its mirror reflection in daylight. They and ε are means over polarisations. The film is free-standing and has that mean ε, and the sunlight is AM1.5G. The sphere is far smaller than the wavelength, and a value for a range is a mean over photon energy. The dip is the lowest clear local minimum from 390 to 750 nm, and its place is only rough.", "These are the figures of the magnetic order that is given, and can change much with that order. The plasma energy and colour can be far off if the moments are false. Its magnetic order, with its orbitals, has less symmetry than the structure, and so adds to any difference between polarisations. Domains, or warmth, would average that part out.", "The lowest plasmon is taken as the first energy at which ε₁ rises through zero with an ε₂ under 2, or under 5 if that zero is sharp. The strongest peak of energy loss can lie far higher. Over 8 eV ε₁ often grazes zero, so the plasmon can be many eV wide, and another zero could have counted. Its energy hasn't been tested against measurement.", "The remaining notes are on the crystal's structure and ground state.", "r²SCAN puts the magnetic metals Cr, Fe and Co too low in energy beside many of their compounds, so one that has been made can seem unstable, most of all where that element is among its competing phases.", "r²SCAN can give a metal moments that are too large, or that the real one lacks, and can choose the wrong order."], "caution": "The crystal's structure or ground state is in some doubt; see the notes after the results.", "values": {"unscreened_plasma_energy_of_free_electrons_eV": 2.76, "lowest_plasmon_eV": 16.38, "interband_onset_eV": null, "reflectance_percent": {"450 nm": 51, "550 nm": 50, "633 nm": 52, "650 nm": 52}, "permittivity_at_633_nm": {"ε1": 13, "ε2": 24}, "dip_in_reflectance": {"wavelength_nm": 510, "reflectance_percent": 48}, "interband_ε2": {"0.5 eV": 56, "0.75 eV": 30, "1 eV": 23, "1.25 eV": 23, "1.5 eV": 24, "2 eV": 24, "3 eV": 25, "5 eV": 14}, "colour_CIELAB": {"L*": 76, "a*": 2, "b*": 0, "C*": 2}, "sunlight_absorbed_by_an_opaque_piece_percent": 47, "daylight_through_a_10_nm_film_percent": 20, "width_of_hyperbolic_range_eV": null, "absorption_of_a_small_sphere_in_water_um2_per_um3": {"400 to 700 nm": 8.2, "700 to 1350 nm": 3.9}, "mean_interband_ε2_from_800_to_2500_nm": 29}, "structure": {"cell": {"a": 6.139}, "sites": [["Nb", "4a", 0, 0, 0], ["Fe", "4c", 0.25, 0.25, 0.25], ["Ir", "4d", 0.75, 0.75, 0.75], ["Ga", "4b", 0.5, 0.5, 0.5]], "relaxed_in": "r²SCAN", "starting_structure": "a calculated one from the Open Quantum Materials Database"}, "ground_state": {"method": "r²SCAN", "program": "dft", "energy_above_hull_meV_per_atom": 72, "magnetic_order": "antiferromagnetic"}, "notes_on_the_results": {"notes": ["The free electrons' plasma energy is 2.76 eV (2.8 along b, 2.8 along a and 2.6 along c). The mean ε₁ first rises through zero at 0.33 eV, but with an ε₂ of 64 that is too damped to count as a plasmon. The lowest zero that is sharp, or has little loss, is the plasmon at 16.38 eV.", "Up to 8 eV, the mean ε₂ of the transitions between bands has local peaks of 56 at 0.5 eV and 25 at 3.2 eV. It is already over 1 at 0.3 eV, the lowest energy that is looked at, so no onset is given. A clear window, in which it stays under 1 just above the plasmon, is looked for only where the plasmon lies under 5 eV.", "At 633 nm, depending on the polarisation, the reflectance runs from 49 to 54%, a contrast of 4 points by the unrounded values.", "The absorption of a small sphere of it in water has no strong, clear peak between 0.5 and 5 eV, but rises to 38 μm² per μm³ by 5 eV. The sphere's plasmon needs ε₁ near −3.5 and a small ε₂.", "From 3.36 eV to 3.75 eV, ε₁ is negative for one polarisation and positive for another, and that is the widest of several such stretches. But to count as hyperbolic it has to be larger in size than ε₂ in both, and no such range is 0.05 eV wide. Within that stretch it comes nearest at 3.41 eV, where ε is −1.1 + 26i along c and 0.93 + 22i along b.", "The order of its spins splits polarisations that the structure makes alike, so its contrast between polarisations and any hyperbolic range may owe something to that order, and aren't given as values.", "The remaining notes are on the crystal's structure and ground state.", "In its magnetic order, a distortion strains the crystal by up to 1.9%, which is averaged out in the structure that is given."]}, "run_times": {"this_property": ["r²SCAN single point with independent-particle optics (8 atoms, 720 k-points, 180-point k-mesh for the optics, 126 bands, k·p interpolation between the k-points, spin-polarised): 2.7 min on 4 vCPUs (AMD EPYC)."]}}